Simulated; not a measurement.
{"formula": "Ca2ZrF8", "space_group": "I-42m", "property": "infrared spectrum", "method": {"name": "r²SCAN, from the harmonic vibrations at Γ and the Born charges", "program": "dft", "known_error": "In our tests of r²SCAN on 200 measured infrared and Raman lines of 41 crystals, half of the frequencies were within 1.6% and nine in ten within 7%, soft ones worst, but no intensity was compared with a measurement."}, "notes": ["By symmetry, the optical modes are 5A1 + 2B1, seen in Raman spectra alone; 5B2 + 8E, seen in both Raman and infrared spectra; and 2A2, seen in neither.", "Only a few kinds of bond are examined in naming a mode's motion, so it may also stretch others.", "The lines are at their harmonic, transverse frequencies, and a negative one is imaginary. Stability away from Γ wasn't calculated. Intensities are areas, averaged over directions and for a mole of the formula as it's written. A relative one has the largest as 100, and is null where symmetry forbids the line. Brackets give the direction of the field that is absorbed. Only the main shares of the kinetic energy are given.", "The remaining notes are on the crystal's structure and ground state.", "The gap of a halide in r²SCAN is typically 25 to 35% too narrow, by our tests."], "caution": "Some of these results are doubtful; see the notes after them.", "values": {"infrared_active_lines": 13, "strongest_line_cm-1": 510, "its_intensity_km_per_mol": 1346, "total_intensity_km_per_mol": 3744, "highest_polar_longitudinal_frequency_cm-1": 627, "lines": [{"frequency_cm-1": -19, "symmetry": "A2", "relative_intensity": null, "raman_active": false, "kinetic_energy": "F 100%", "motion": "turns ZrF₈ groups"}, {"frequency_cm-1": 83, "symmetry": "E (⊥ c)", "relative_intensity": 24, "raman_active": true, "kinetic_energy": "F 72%, Ca 28%"}, {"frequency_cm-1": 107, "symmetry": "B1", "relative_intensity": null, "raman_active": true, "kinetic_energy": "F 100%", "motion": "bends ZrF₈ groups"}, {"frequency_cm-1": 141, "symmetry": "E (⊥ c)", "relative_intensity": 12, "raman_active": true, "kinetic_energy": "F 92%", "motion": "bends ZrF₈ groups"}, {"frequency_cm-1": 166, "symmetry": "A1", "relative_intensity": null, "raman_active": true, "kinetic_energy": "F 65%, Ca 35%", "motion": "bends ZrF₈ groups"}, {"frequency_cm-1": 179, "symmetry": "B2 (∥ c)", "relative_intensity": 39, "raman_active": true, "kinetic_energy": "F 69%, Ca 23%"}, {"frequency_cm-1": 199, "symmetry": "E (⊥ c)", "relative_intensity": 0, "raman_active": true, "kinetic_energy": "Ca 68%, F 20%"}, {"frequency_cm-1": 240, "symmetry": "A2", "relative_intensity": null, "raman_active": false, "kinetic_energy": "F 100%", "motion": "bends ZrF₈ groups"}, {"frequency_cm-1": 255, "symmetry": "E (⊥ c)", "relative_intensity": 27, "raman_active": true, "kinetic_energy": "F 85%", "motion": "stretches Zr–F antisymmetrically"}, {"frequency_cm-1": 271, "symmetry": "E (⊥ c)", "relative_intensity": 8, "raman_active": true, "kinetic_energy": "F 91%", "motion": "bends ZrF₈ groups"}, {"frequency_cm-1": 273, "symmetry": "B1", "relative_intensity": null, "raman_active": true, "kinetic_energy": "F 100%", "motion": "bends ZrF₈ groups"}, {"frequency_cm-1": 276, "symmetry": "B2 (∥ c)", "relative_intensity": 5, "raman_active": true, "kinetic_energy": "Zr 55%, Ca 28%, F 17%"}, {"frequency_cm-1": 306, "symmetry": "E (⊥ c)", "relative_intensity": 11, "raman_active": true, "kinetic_energy": "Ca 64%, Zr 19%, F 17%"}, {"frequency_cm-1": 311, "symmetry": "A1", "relative_intensity": null, "raman_active": true, "kinetic_energy": "F 100%", "motion": "stretches Zr–F antisymmetrically"}, {"frequency_cm-1": 312, "symmetry": "A1", "relative_intensity": null, "raman_active": true, "kinetic_energy": "Ca 60%, F 40%"}, {"frequency_cm-1": 336, "symmetry": "B2 (∥ c)", "relative_intensity": 10, "raman_active": true, "kinetic_energy": "F 88%", "motion": "bends ZrF₈ groups"}, {"frequency_cm-1": 347, "symmetry": "E (⊥ c)", "relative_intensity": 6, "raman_active": true, "kinetic_energy": "F 95%", "motion": "bends ZrF₈ groups"}, {"frequency_cm-1": 383, "symmetry": "A1", "relative_intensity": null, "raman_active": true, "kinetic_energy": "F 96%", "motion": "bends ZrF₈ groups"}, {"frequency_cm-1": 388, "symmetry": "B2 (∥ c)", "relative_intensity": 24, "raman_active": true, "kinetic_energy": "F 85%", "motion": "bends ZrF₈ groups"}, {"frequency_cm-1": 510, "symmetry": "E (⊥ c)", "relative_intensity": 100, "raman_active": true, "kinetic_energy": "F 82%, Zr 16%", "motion": "stretches Zr–F antisymmetrically"}, {"frequency_cm-1": 520, "symmetry": "B2 (∥ c)", "relative_intensity": 13, "raman_active": true, "kinetic_energy": "F 95%", "motion": "stretches Zr–F antisymmetrically"}, {"frequency_cm-1": 595, "symmetry": "A1", "relative_intensity": null, "raman_active": true, "kinetic_energy": "F 99%", "motion": "stretches Zr–F"}]}, "structure": {"cell": {"a": 5.2, "c": 11.217}, "sites": [["Ca", "4e", 0, 0, 0.3274], ["Zr", "2a", 0, 0, 0], ["F", "8i", 0.1792, 0.1792, 0.1633], ["F", "8i", 0.2393, 0.2393, 0.4442]], "relaxed_in": "r²SCAN", "starting_structure": "a calculated one, made by putting other elements into a structure from the Materials Project or the Crystallography Open Database and relaxing it with the learned potential PET-OMat"}, "ground_state": {"method": "r²SCAN", "program": "dft", "energy_above_hull_meV_per_atom": 35, "magnetic_order": "none"}, "notes_on_the_results": {"notes": ["The Born charges, as means over directions and each element's atoms, are 2.48 for Ca, 4.61 for Zr and −1.20 for F. A line's dipole needn't follow from the mean Born charges, since their principal values run from −2.22 to −0.67 for F.", "The lowest vibration at Γ, at 19i cm⁻¹, is too near zero to tell whether the crystal would distort."]}, "run_times": {"this_property": ["r²SCAN DFPT Γ-point phonons, permittivity and Born charges with their ground state (11 atoms, 75 k-points, further k-points of its own for the field's response): 16 s on 16 vCPUs (AMD EPYC)."]}}